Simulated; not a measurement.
{"formula": "Ba4SnTe5", "space_group": "I4", "property": "infrared spectrum", "method": {"name": "r²SCAN+rVV10, from the harmonic vibrations at Γ and the Born charges, with the response to a field in r²SCAN", "program": "dft", "known_error": "In our tests of r²SCAN on 200 measured infrared and Raman lines of 41 crystals, half of the frequencies were within 1.6% and nine in ten within 7%, soft ones worst, but no intensity was compared with a measurement."}, "notes": ["By symmetry, the optical modes are 6B, seen in Raman spectra alone; and 7A + 7E, seen in both Raman and infrared spectra.", "Only a few kinds of bond are examined in naming a mode's motion, so it may also stretch others.", "The lines are at their harmonic, transverse frequencies. Stability away from Γ wasn't calculated. Intensities are areas, averaged over directions and for a mole of the formula as it's written. A relative one has the largest as 100, and is null where symmetry forbids the line. Brackets give the direction of the field that is absorbed. Only the main shares of the kinetic energy are given.", "The values leave out spin–orbit coupling.", "The remaining notes are on the crystal's structure and ground state.", "The gap in r²SCAN+rVV10 is typically 20 to 30% too narrow, by our tests.", "With spin–orbit coupling a gap in r²SCAN+rVV10 is usually too narrow, so it needn't be nearer the real one than the gap without."], "structure": {"cell": {"a": 10.909, "c": 6.965}, "sites": [["Ba", "8c", 0.098, 0.2999, 0], ["Sn", "2a", 0, 0, 0.471], ["Te", "2a", 0, 0, 0.0463], ["Te", "8c", 0.0964, 0.2888, 0.4989]], "relaxed_in": "r²SCAN+rVV10", "starting_structure": "a calculated one from the Alexandria database"}, "values": {"infrared_active_lines": 14, "strongest_line_cm-1": 42, "its_intensity_km_per_mol": 395, "total_intensity_km_per_mol": 1708, "highest_polar_longitudinal_frequency_cm-1": 145, "lines": [{"frequency_cm-1": 42, "symmetry": "E (⊥ c)", "relative_intensity": 100, "raman_active": true, "kinetic_energy": "Sn 61%, Te 27%", "motion": "stretches Sn–Te antisymmetrically"}, {"frequency_cm-1": 44, "symmetry": "A (∥ c)", "relative_intensity": 4, "raman_active": true, "kinetic_energy": "Te 56%, Sn 30%", "motion": "bends SnTe₅ groups"}, {"frequency_cm-1": 48, "symmetry": "B", "relative_intensity": null, "raman_active": true, "kinetic_energy": "Ba 51%, Te 49%"}, {"frequency_cm-1": 49, "symmetry": "E (⊥ c)", "relative_intensity": 8, "raman_active": true, "kinetic_energy": "Te 50%, Ba 48%"}, {"frequency_cm-1": 65, "symmetry": "A (∥ c)", "relative_intensity": 0, "raman_active": true, "kinetic_energy": "Ba 64%, Te 35%"}, {"frequency_cm-1": 66, "symmetry": "B", "relative_intensity": null, "raman_active": true, "kinetic_energy": "Te 52%, Ba 48%"}, {"frequency_cm-1": 68, "symmetry": "E (⊥ c)", "relative_intensity": 34, "raman_active": true, "kinetic_energy": "Te 61%, Ba 24%", "motion": "bends SnTe₅ groups"}, {"frequency_cm-1": 74, "symmetry": "B", "relative_intensity": null, "raman_active": true, "kinetic_energy": "Te 66%, Ba 34%", "motion": "stretches Sn–Te antisymmetrically"}, {"frequency_cm-1": 76, "symmetry": "A (∥ c)", "relative_intensity": 2, "raman_active": true, "kinetic_energy": "Te 75%, Ba 24%"}, {"frequency_cm-1": 79, "symmetry": "E (⊥ c)", "relative_intensity": 22, "raman_active": true, "kinetic_energy": "Ba 50%, Te 40%"}, {"frequency_cm-1": 91, "symmetry": "A (∥ c)", "relative_intensity": 0, "raman_active": true, "kinetic_energy": "Te 51%, Ba 48%"}, {"frequency_cm-1": 96, "symmetry": "B", "relative_intensity": null, "raman_active": true, "kinetic_energy": "Ba 81%, Te 19%"}, {"frequency_cm-1": 102, "symmetry": "E (⊥ c)", "relative_intensity": 60, "raman_active": true, "kinetic_energy": "Te 67%, Ba 32%"}, {"frequency_cm-1": 105, "symmetry": "A (∥ c)", "relative_intensity": 64, "raman_active": true, "kinetic_energy": "Te 56%, Ba 43%"}, {"frequency_cm-1": 108, "symmetry": "E (⊥ c)", "relative_intensity": 15, "raman_active": true, "kinetic_energy": "Te 51%, Ba 49%"}, {"frequency_cm-1": 108, "symmetry": "A (∥ c)", "relative_intensity": 17, "raman_active": true, "kinetic_energy": "Ba 56%, Te 39%"}, {"frequency_cm-1": 108, "symmetry": "B", "relative_intensity": null, "raman_active": true, "kinetic_energy": "Te 62%, Ba 38%", "motion": "bends SnTe₅ groups"}, {"frequency_cm-1": 109, "symmetry": "B", "relative_intensity": null, "raman_active": true, "kinetic_energy": "Te 52%, Ba 48%"}, {"frequency_cm-1": 114, "symmetry": "E (⊥ c)", "relative_intensity": 73, "raman_active": true, "kinetic_energy": "Te 55%, Ba 43%"}, {"frequency_cm-1": 119, "symmetry": "A (∥ c)", "relative_intensity": 34, "raman_active": true, "kinetic_energy": "Sn 53%, Te 38%", "motion": "stretches Sn–Te"}]}, "ground_state": {"method": "r²SCAN+rVV10", "program": "dft", "energy_above_hull_meV_per_atom": 34, "magnetic_order": "none"}, "notes_on_the_results": {"notes": ["The Born charges, as means over directions and each element's atoms, are 2.52 for Ba, 3.41 for Sn and −2.70 for Te. A line's dipole needn't follow from the mean Born charges, since their principal values run from 2.44 to 3.90 for Sn and from −3.40 to −2.16 for Te."]}, "run_times": {"this_property": ["r²SCAN+rVV10 finite-difference Γ-point phonons with their ground state (10 atoms, 45 k-points): 3.8 min on 16 vCPUs (Intel Xeon).", "r²SCAN DFPT permittivity and Born charges with their ground state (10 atoms, 45 k-points, 6×6×6 k-mesh for the density and further k-points of its own for the field's response): 66 s on 16 vCPUs (AMD EPYC).", "Together these used 78 vCPU-minutes."]}}